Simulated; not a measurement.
{"formula": "Cs3NpO4(OH)2·3H2O", "space_group": "C2/c", "property": "refractive index and optical absorption", "method": {"name": "r²SCAN by independent particles, moved to HSE06's gap, without excitons, local fields, phonons or spin–orbit coupling", "program": "dft", "known_error": "In our tests on 54 crystals with direct gaps over 1.2 eV, it missed the refractive index measured below the gap by 3% on average, while Abbe numbers were about a quarter too high, and absorption near the edge was often only half the measured."}, "notes": ["The onsets share the error of HSE06's gap. In our three tests on gaps that end in an empty f level, HSE06 without spin–orbit coupling lay 0 to 1.1 eV above the measured optical gap.", "Coordinates of k are in the reciprocal axes of the conventional cell.", "The remaining notes are on the crystal's structure and ground state.", "Where empty 5f levels set the gap, that in r²SCAN can be far narrower than a hybrid functional's, and we haven't tested it against measurement.", "With spin–orbit coupling a gap in r²SCAN is usually too narrow, so it needn't be nearer the real one than the gap without."], "caution": "Some of these results are doubtful; see the notes after them.", "structure": {"cell": {"a": 12.582, "b": 11.5, "c": 8.035, "beta": 92.24}, "sites": [["Cs", "4e", 0, 0.0633, 0.25], ["Cs", "8f", 0.1993, 0.4089, 0.4539], ["Np", "4c", 0.25, 0.25, 0], ["O", "4e", 0, 0.5193, 0.25], ["O", "8f", 0.0715, 0.1839, 0.5817], ["O", "8f", 0.0784, 0.3436, 0.9929], ["O", "8f", 0.186, 0.1238, 0.8817], ["O", "8f", 0.2215, 0.1797, 0.2037], ["H", "8f", 0.0139, 0.2424, 0.5647], ["H", "8f", 0.0303, 0.4275, 0.838], ["H", "8f", 0.0592, 0.385, 0.0921], ["H", "8f", 0.097, 0.186, 0.6975]], "relaxed_in": "r²SCAN", "starting_structure": "a calculated one from the Materials Project"}, "values": {"refractive_index_at_long_wavelengths": 1.68, "electronic_permittivity": 2.81, "refractive_index_at_589_nm": 1.7, "refractive_index_at_589_nm_by_polarisation": {"at 6° from a": 1.62, "along b": 1.72, "nearly perpendicular to the ab plane": 1.76}, "birefringence_at_long_wavelengths": 0.128, "birefringence_at_589_nm": 0.138, "abbe_number": 40, "onset_of_direct_absorption_at_1_per_μm_eV": 4.67, "onset_above_band_gap_eV": 0.83, "onset_of_direct_absorption_at_10_per_μm_eV": 4.85, "direct_absorption_at_589_nm_per_μm": 0, "efficiency_of_an_ideal_solar_cell_0.5_μm_thick_by_direct_absorption_percent": 0.0}, "ground_state": {"method": "r²SCAN", "program": "dft", "energy_above_hull_meV_per_atom": 0, "magnetic_order": "none"}, "notes_on_the_results": {"notes": ["Every transition is moved up by 1.91 eV, which makes the least direct gap 3.83 eV, as in HSE06. That is also its band gap.", "The transition across r²SCAN's least direct gap, at the zone-boundary point k = (0.5, 0.5, −0.5), is forbidden or nearly so: its Kane energy 2|p|²/m is under 0.01 eV. No transition at that point up to 3.0 eV higher has a mean Kane energy of 1 eV.", "Direct absorption that is under 1 per μm, but can still matter in a thick piece, begins at the least direct gap of 3.83 eV.", "The polarisations' onsets lie close together: their spread, from where one reaches 1 per μm to where all do, is 0.06 eV.", "Up to 11 eV, the mean ε₂, smoothed by 0.1 eV, has 7 peaks, of which the lowest in energy and the most prominent are 2.6 at 4.9 eV, 3.3 at 7.9 eV, 2.5 at 9.2 eV and 3.3 at 10.6 eV.", "With an empty 5f shell, the real absorption can begin far under HSE06's gap. UO₃'s begins about 1 eV under it (Wei et al., Chem. Sci. 16, 6744, 2025), and uranyl salts absorb from 2.5 eV (Skrodzki et al., Sci. Rep. 8, 11629, 2018), though our HSE06 gives UO₂F₂ a gap of 5.0 eV. If p, d or f levels of Np form a band edge, spin–orbit coupling mixes them, which can brighten a weak or forbidden transition, though not one that parity forbids. r²SCAN misplaces the f levels of Np, so the transitions from or to them are unreliable.", "Spin–orbit coupling, which is left out, narrows the least direct gap by 0.43 eV, and may move the onsets by as much."]}, "run_times": {"this_property": ["HSE06 single point (42 atoms, 16 k-points): 1.8 min on 32 vCPUs (AMD EPYC).", "r²SCAN single point with independent-particle optics, 2 runs (42 atoms, 30 k-points): 24 s (1 k-point for the optics, 83 empty bands) and 6.0 min (149 empty bands, k·p interpolation between the k-points) on 16 vCPUs (AMD EPYC).", "Together these used 2.7 vCPU-hours."]}}